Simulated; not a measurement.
{"formula": "Tl2TeSe2", "space_group": "C2/c", "property": "Bader charges", "method": {"name": "r²SCAN+rVV10, with Bader's analysis of the density", "program": "our DFT code", "known_error": "In our tests on over 100 crystals, our DFT code's and VASP's mean charges of an element differed by 0.01 e in the median, and by about 0.3 e at most, in perchlorates, where our DFT code's match a calculation with all the electrons."}, "notes": ["A Bader charge is not an oxidation state: in a salt it's usually smaller, and in an alloy it also counts how the atoms share the space.", "Our own script averages the atoms' charges, and gives any maximum of the density on a bond between two like atoms of a non-metal or metalloid to those atoms.", "The values leave out spin–orbit coupling.", "The remaining notes are on the crystal's structure and ground state.", "Without spin–orbit coupling, a narrow gap in r²SCAN+rVV10 of a compound of Sb, Te, Hg or Tl can be too wide as well as too narrow.", "With spin–orbit coupling a gap in r²SCAN+rVV10 is usually too narrow, so it needn't be nearer the real one than the gap without."], "structure": {"cell": {"a": 13.113, "b": 6.343, "c": 7.63, "beta": 109.48}, "sites": [["Tl", "8f", 0.1177, 0.1675, 0.455], ["Te", "4e", 0, 0.6559, 0.25], ["Se", "8f", 0.1888, 0.3323, 0.0667]], "relaxed_in": "r²SCAN+rVV10", "starting_structure": "a calculated one, made by putting other elements into a structure from the Materials Project or the Crystallography Open Database and relaxing it with the learned potential PET-OMat"}, "values": {"mean_charges_e": {"Tl": 0.49, "Te": -0.18, "Se": -0.4}, "mean_basin_volumes_Å3": {"Tl": 29.2, "Te": 34.1, "Se": 28.5}}, "ground_state": {"method": "r²SCAN+rVV10", "program": "our DFT code", "energy_above_hull_meV_per_atom": 52, "magnetic_order": "none"}, "notes_on_the_results": {"notes": ["The remaining notes are on the crystal's structure and ground state.", "Another structure of this formula, one from Alexandria in space group C2/m, lies 10 meV per atom below the crystal."]}, "run_times": {"this_property": ["Our DFT code, r²SCAN+rVV10 single point with Bader charges (10 atoms, 135 k-points): 16 s on 16 vCPUs (Intel Xeon)."]}}